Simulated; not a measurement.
{"layers_of": "CH3O", "formula": "CH3O", "series": "Only the coverage changes.", "face": "Rh(211)", "about": "Part of a network of reactions for the thermal atomic layer deposition of Rh on itself. The slab was cut from the crystal at rev-vdW-DF2's lattice (a = 3.811 Å), and is 8.4 Å thick, with its lowest 50% of atoms held. It has (111) terraces three atoms wide, between (100) steps. In rev-vdW-DF2's tests of this slab with Cl, CO and an adatom, a finer k-mesh than the energies' moved an energy of adsorption by up to 0.02 eV (1.3%), a wider cell (where the site was the same) by 0.006 eV (0.4%), and more held layers by 0.03 eV (1.7%), where the percentages are of those energies' mean size. The clean slab has no moment in rev-vdW-DF2, but r²SCAN+rVV10 has a magnetic state that is 2 meV an atom lower, which isn't used.", "method": "Plane-wave PAW DFT in our DFT code. rev-vdW-DF2 made the structures and vibrations, from starts that learned potentials proposed, and r²SCAN+rVV10, optB88-vdW and RPBE are single points on those structures. optB88-vdW is close kin to rev-vdW-DF2, so their agreement shows little. RPBE has no dispersion, so it binds large fragments too weakly, to the slab and to each other. A star marks what is adsorbed. Energies are electronic, with no zero-point energy unless they say so. PET-MAD ran with D3 dispersion. The slab is Rh72, with its lowest 36 atoms held, in a cell of 1.07 nm² by 27.5 Å, with a dipole correction. Its k-mesh is 2×2 shifted for structures and 3×3 for energies, which are extrapolated from a Gaussian smearing of 0.2 eV. Each energy had a search for lower electronic states. rev-vdW-DF2's also tested for a magnet, and the other methods have spin only where it found one. Each layer is the lowest that was found with every copy whole and touching the slab, and with no atom of the slab over about 1.8 Å from its site. It has to repeat with the cell, so an order that doesn't fit is missed. Copies may not come within bonding distance, of about 1.25 single bonds, except by metal, Si or B atoms, or as bare P. Nothing here tests a layer against breaking up, or against a compound of the film.", "known_errors": ["Against 9 binding energies of H, O and small molecules on Ru, Rh and Ir, derived from measurements, the mean absolute error was 0.33 eV (29% of the mean size) in rev-vdW-DF2, 0.49 (43%) in r²SCAN+rVV10, 0.33 (29%) in optB88-vdW and 0.29 (25%) in RPBE. In rev-vdW-DF2, all of them were too strong. RPBE's error is mostly that of NH₃ and two alkanes, which it binds too weakly or not at all. In rev-vdW-DF2, 7 differences between them of over 0.2 eV (0.61 on average) were 25% off, and 100% had the right sign. So rev-vdW-DF2 missed our pass mark (0.2 eV and 25%, with differences under 50% off and 85% right in sign). Trends between faces are barely tested. No measured case had a halogen, a precursor or a large ligand, or was on Mo or a compound.", "Against the 7 densest layers seen in vacuum on Ru and Rh, the mean absolute error was 0.10 of a layer (17% of the mean size) in rev-vdW-DF2, 0.14 (23%) in r²SCAN+rVV10, 0.10 (17%) in optB88-vdW and 0.08 (14%) in RPBE. Ours end where one more molecule binds by under 30 kT, partly at assumed temperatures, and Cl's and Br's were 56% and 31% too dense in rev-vdW-DF2, though slow sticking may limit the measured ones. Against 2 measured falls of binding with coverage on Ru, the mean absolute error was 0.18 eV (41% of the mean size) in rev-vdW-DF2, 0.15 (34%) in r²SCAN+rVV10, 0.18 (40%) in optB88-vdW and 0.07 (16%) in RPBE. So rev-vdW-DF2 met our pass mark (20% in the layers, and 0.2 eV and 50% in the falls). No measured case was of a large ligand, or on Mo or a compound.", "For 42 random fragments and faces, a search twice as long from another seed differed by 0.010 eV a copy on average over 216 counts (4% of their mean change with coverage), and 0.24 at worst, where no atom of the slab had moved by over 0.8 Å. Where one had, it was 0.037 eV a copy on average over 69 counts (11% of their mean change with coverage), and 0.23 at worst.", "In 54 random cases with no spin in the narrower cells, VASP's r²SCAN+rVV10 gave the changes in a copy's mean energy with coverage within 0.011 eV of this program's on average (2.4% of their mean size), and 0.05 eV at worst."], "search": "At each count the learned potential PET-MAD began 64 to 112 relaxations, of ordered and random arrangements and of changes to the lowest. Another learned potential also ranked the lowest, with short anneals. DFT relaxed up to 5 of each count, and a lower one may exist.", "reaction": "CH4(g) + H2O(g) → CH3O* + 1.5 H2(g)", "how_to_read": "A further copy's energy is the mean for those added since the row before. Structures have z from the clean slab's highest atom, and leave out H. Distances between copies leave out H. Only the last listed copy vibrates, with everything else still, and it needn't be a typical one.", "clean_face_in_rev-vdW-DF2": {"sides_Å": [[10.44, 0.0], [-2.09, 10.23]], "repeats_of_its_smallest_cell": 6, "work_function_eV": 5.15, "highest_atoms_Å": "Rh 5.91 0.85 -2.24; Rh 5.91 9.37 -2.24; Rh 3.82 2.55 -2.24; Rh 8.00 7.67 -2.24; Rh -0.35 5.96 -2.24; Rh 1.74 4.26 -2.24; Rh 0.00 8.52 -1.37; Rh 2.08 6.82 -1.37; Rh 0.00 0.00 -1.37; Rh 4.17 5.11 -1.37; Rh 6.26 3.41 -1.37; Rh 8.35 1.70 -1.37; Rh 2.43 9.36 -0.72; Rh 4.51 7.66 -0.72; Rh 2.43 0.84 -0.72; Rh 6.60 5.95 -0.72; Rh 8.69 4.25 -0.72; Rh 0.34 2.55 -0.72; Rh 4.83 1.66 0.00; Rh 6.92 -0.05 0.00; Rh 2.75 3.36 0.00; Rh 6.92 8.48 0.00; Rh -1.43 6.77 0.00; Rh 0.66 5.07 0.00"}, "layers": [{"copies": 1, "per_nm²": 0.9, "each_further_copy_eV": {"rev-vdW-DF2": 0.4, "r²SCAN+rVV10": 0.38, "optB88-vdW": 0.31, "RPBE": 1.11, "range": "0.80 eV, 145% of their mean size (0.09 eV without RPBE)", "signs": "agree"}, "in_rev-vdW-DF2": {"copies_by_their_bonds": {"O to 2 Rh": 1}, "bonds_to_the_slab_Å": {"O–Rh": "2.06"}, "mean_bader_charge_e": -0.4, "work_function_eV": 4.91, "largest_move_of_a_slab_atom_Å": 0.06, "the_last_copy's_wavenumbers_cm-1": "63 117 127 202 335 360 964 1110 1121 1397 1416 1420 2885 2965 2994", "structure_Å": "C 6.87 2.02 2.32; O 6.10 1.08 1.55"}}, {"copies": 4, "per_nm²": 3.7, "each_further_copy_eV": {"rev-vdW-DF2": 0.58, "r²SCAN+rVV10": 0.55, "optB88-vdW": 0.48, "RPBE": 1.34, "range": "0.86 eV, 117% of their mean size (0.10 eV without RPBE)", "signs": "agree"}, "mean_of_all_copies_eV": {"rev-vdW-DF2": 0.53, "r²SCAN+rVV10": 0.5, "optB88-vdW": 0.44, "RPBE": 1.28}, "in_rev-vdW-DF2": {"copies_by_their_bonds": {"O to 2 Rh": 4}, "bonds_to_the_slab_Å": {"O–Rh": "2.03 to 2.10"}, "to_the_nearest_other_copy_Å": "2.86 to 4.23", "mean_bader_charge_e": -0.41, "work_function_eV": 4.35, "largest_move_of_a_slab_atom_Å": 0.15, "the_last_copy's_wavenumbers_cm-1": "77 135 145 212 338 390 966 1116 1122 1395 1410 1425 2887 2955 2978", "structure_Å": "C 4.81 3.76 2.28; O 4.03 2.81 1.56; C 7.48 7.03 2.66; O 8.11 7.80 1.64; C 8.88 0.45 2.30; O 8.08 -0.51 1.61; C 0.75 7.09 2.30; O -0.03 6.11 1.61"}}, {"copies": 6, "per_nm²": 5.6, "each_further_copy_eV": {"rev-vdW-DF2": 1.03, "r²SCAN+rVV10": 0.97, "optB88-vdW": 0.92, "RPBE": 2.0, "range": "1.08 eV, 88% of their mean size (0.11 eV without RPBE)", "signs": "agree"}, "mean_of_all_copies_eV": {"rev-vdW-DF2": 0.7, "r²SCAN+rVV10": 0.66, "optB88-vdW": 0.6, "RPBE": 1.52}, "in_rev-vdW-DF2": {"copies_by_their_bonds": {"O to 2 Rh": 5, "O to 3 Rh": 1}, "bonds_to_the_slab_Å": {"O–Rh": "2.03 to 2.22"}, "to_the_nearest_other_copy_Å": "2.72 to 2.89", "mean_bader_charge_e": -0.42, "work_function_eV": 3.94, "largest_move_of_a_slab_atom_Å": 0.18, "the_last_copy_is_bonded": "O to 3 Rh", "the_last_copy's_wavenumbers_cm-1": "87 164 220 261 294 311 984 1116 1121 1389 1422 1435 2904 2981 2990", "structure_Å": "C 2.94 5.73 2.10; O 2.04 4.80 1.50; C -1.32 8.76 2.30; O -2.12 7.79 1.63; C 6.78 2.06 2.31; O 6.05 1.06 1.61; C 5.45 8.72 2.69; O 6.08 9.51 1.67; C 3.10 1.76 2.61; O 3.80 2.59 1.70; C -0.52 3.25 2.33; O -0.51 3.58 0.94"}}, {"copies": 8, "per_nm²": 7.5, "each_further_copy_eV": {"rev-vdW-DF2": 1.19, "r²SCAN+rVV10": 1.11, "optB88-vdW": 1.06, "RPBE": 2.3, "range": "1.24 eV, 88% of their mean size (0.13 eV without RPBE)", "signs": "agree"}, "mean_of_all_copies_eV": {"rev-vdW-DF2": 0.82, "r²SCAN+rVV10": 0.77, "optB88-vdW": 0.71, "RPBE": 1.72}, "in_rev-vdW-DF2": {"copies_by_their_bonds": {"O to 2 Rh": 8}, "bonds_to_the_slab_Å": {"O–Rh": "2.04 to 2.21"}, "to_the_nearest_other_copy_Å": "2.73 to 3.10", "mean_bader_charge_e": -0.42, "work_function_eV": 3.73, "largest_move_of_a_slab_atom_Å": 0.31, "the_last_copy's_wavenumbers_cm-1": "142 220 236 293 371 401 978 1119 1130 1384 1422 1443 2901 2970 2981", "structure_Å": "C 0.66 7.50 2.15; O -0.06 6.42 1.56; C 5.13 3.84 2.15; O 4.22 2.93 1.57; C 1.17 0.63 2.02; O 1.52 1.53 0.98; C 8.77 3.00 2.03; O 9.57 3.51 0.97; C 1.68 4.19 2.80; O 2.18 4.81 1.62; C 7.39 6.66 2.61; O 7.93 7.63 1.73; C 5.05 0.06 2.61; O 5.89 0.78 1.73; C 6.28 9.83 2.72; O 6.50 10.10 1.34"}}, {"copies": 9, "per_nm²": 8.4, "each_further_copy_eV": {"rev-vdW-DF2": 1.47, "r²SCAN+rVV10": 1.46, "optB88-vdW": 1.31, "RPBE": 2.6, "range": "1.29 eV, 75% of their mean size (0.16 eV without RPBE)", "signs": "agree"}, "mean_of_all_copies_eV": {"rev-vdW-DF2": 0.9, "r²SCAN+rVV10": 0.85, "optB88-vdW": 0.78, "RPBE": 1.81}, "in_rev-vdW-DF2": {"copies_by_their_bonds": {"O to 2 Rh": 8, "O to 1 Rh": 1}, "bonds_to_the_slab_Å": {"O–Rh": "1.98 to 2.36"}, "to_the_nearest_other_copy_Å": "2.68 to 3.07", "mean_bader_charge_e": -0.42, "work_function_eV": 3.75, "largest_move_of_a_slab_atom_Å": 0.24, "the_last_copy_is_bonded": "O to 2 Rh", "the_last_copy's_wavenumbers_cm-1": "157 218 239 285 362 411 984 1119 1127 1383 1422 1443 2914 2985 2989", "structure_Å": "C 8.80 2.97 2.03; O 9.62 3.42 0.95; C 7.75 6.87 2.72; O 8.16 7.80 1.72; C 1.56 0.58 2.18; O 2.24 -0.04 1.12; C 5.07 0.10 2.65; O 5.90 0.78 1.72; C 4.42 6.80 2.12; O 5.31 6.94 1.03; C 1.52 4.07 2.83; O 2.07 4.64 1.64; C 5.02 3.63 2.30; O 4.11 2.79 1.60; C 0.79 7.39 2.16; O -0.01 6.38 1.55; C 6.35 9.92 2.72; O 6.52 10.17 1.33"}}, {"copies": 10, "per_nm²": 9.4, "each_further_copy_eV": {"rev-vdW-DF2": 1.99, "r²SCAN+rVV10": 1.91, "optB88-vdW": 1.87, "RPBE": 3.38, "range": "1.51 eV, 66% of their mean size (0.12 eV without RPBE)", "signs": "agree"}, "mean_of_all_copies_eV": {"rev-vdW-DF2": 1.0, "r²SCAN+rVV10": 0.96, "optB88-vdW": 0.89, "RPBE": 1.97}, "in_rev-vdW-DF2": {"copies_by_their_bonds": {"O to 2 Rh": 8, "O to 1 Rh": 2}, "bonds_to_the_slab_Å": {"O–Rh": "1.98 to 2.15"}, "to_the_nearest_other_copy_Å": "2.73 to 3.25", "mean_bader_charge_e": -0.42, "work_function_eV": 3.71, "largest_move_of_a_slab_atom_Å": 0.28, "the_last_copy_is_bonded": "O to 2 Rh", "the_last_copy's_wavenumbers_cm-1": "153 223 266 306 366 380 988 1103 1109 1388 1428 1440 2938 3004 3044", "structure_Å": "C 8.19 7.52 3.01; O 7.79 7.32 1.67; C 2.90 10.07 2.56; O 3.68 10.93 1.71; C 6.08 9.84 2.80; O 6.37 10.00 1.42; C 1.43 4.05 2.84; O 2.05 4.59 1.68; C 1.36 0.01 1.95; O 2.18 0.95 1.32; C 1.00 7.33 2.13; O 0.06 6.44 1.55; C 4.32 2.96 2.74; O 4.51 3.22 1.35; C 9.28 2.48 1.98; O 9.82 3.31 0.96; C 4.53 6.58 2.10; O 3.88 7.46 1.22; C 7.21 4.60 2.18; O 7.04 4.56 0.77"}}, {"copies": 11, "per_nm²": 10.3, "mean_of_all_copies_eV": {"rev-vdW-DF2": 1.23, "r²SCAN+rVV10": 1.17, "optB88-vdW": 1.11, "RPBE": 2.22}, "in_rev-vdW-DF2": {"copies_by_their_bonds": {"O to 2 Rh": 7, "O to 1 Rh": 2, "O to 3 Rh": 2}, "bonds_to_the_slab_Å": {"O–Rh": "1.95 to 2.37"}, "to_the_nearest_other_copy_Å": "2.61 to 2.86", "mean_bader_charge_e": -0.43, "work_function_eV": 3.75, "largest_move_of_a_slab_atom_Å": 0.89, "the_last_copy_is_bonded": "O to 1 Rh", "the_last_copy's_wavenumbers_cm-1": "171 188 210 256 346 474 1053 1127 1145 1398 1406 1448 2836 2984 3039", "structure_Å": "C 6.26 9.96 2.98; O 5.84 9.36 1.77; C -1.79 5.23 2.66; O -0.83 5.89 1.85; C 5.52 0.69 2.86; O 6.14 1.25 1.70; C 1.13 4.84 3.81; O 1.38 4.19 2.59; C 5.64 6.55 2.31; O 5.76 6.83 0.93; C 8.81 8.34 2.78; O 8.73 8.48 1.37; C 1.47 1.29 2.24; O 2.44 1.53 1.24; C 2.85 6.39 1.50; O 1.74 6.33 0.62; C 8.99 2.39 1.83; O 9.62 3.23 0.86; C 4.26 3.44 2.68; O 4.41 3.54 1.28; C 1.16 8.85 1.97; O 2.30 9.19 1.25"}}, {"copies": 12, "per_nm²": 11.2, "mean_of_all_copies_eV": {"rev-vdW-DF2": 1.4, "r²SCAN+rVV10": 1.34, "optB88-vdW": 1.28, "RPBE": 2.44}, "in_rev-vdW-DF2": {"copies_by_their_bonds": {"O to 2 Rh": 7, "O to 3 Rh": 3, "O to 1 Rh": 2}, "bonds_to_the_slab_Å": {"O–Rh": "1.97 to 2.31"}, "to_the_nearest_other_copy_Å": "2.68 to 2.80", "mean_bader_charge_e": -0.44, "work_function_eV": 3.69, "largest_move_of_a_slab_atom_Å": 0.87, "the_last_copy_is_bonded": "O to 1 Rh", "the_last_copy's_wavenumbers_cm-1": "104 183 222 331 374 438 1034 1096 1136 1409 1428 1448 2871 2922 3032", "structure_Å": "C 6.38 10.16 2.97; O 6.01 9.54 1.76; C -1.35 5.44 3.10; O -0.72 5.98 1.95; C 5.61 0.52 2.91; O 6.10 1.15 1.73; C 1.46 4.93 3.82; O 1.34 4.17 2.65; C 5.57 6.84 2.38; O 5.78 6.99 0.99; C 8.75 8.36 2.81; O 8.80 8.54 1.40; C 6.70 4.18 1.56; O 7.09 3.35 0.48; C 1.76 1.19 2.18; O 1.65 1.78 0.90; C 2.97 6.44 1.44; O 1.81 6.47 0.65; C 9.42 2.40 1.85; O 9.78 3.36 0.86; C 4.08 3.28 2.87; O 4.11 3.16 1.46; C 1.35 8.71 2.27; O 1.78 9.56 1.26"}}, {"copies": 14, "per_nm²": 13.1, "mean_of_all_copies_eV": {"rev-vdW-DF2": 1.65, "r²SCAN+rVV10": 1.61, "optB88-vdW": 1.52, "RPBE": 2.68}, "in_rev-vdW-DF2": {"copies_by_their_bonds": {"O to 2 Rh": 8, "O to 1 Rh": 4, "O to 3 Rh": 2}, "bonds_to_the_slab_Å": {"O–Rh": "1.97 to 2.35"}, "to_the_nearest_other_copy_Å": "2.59 to 2.76", "mean_bader_charge_e": -0.42, "work_function_eV": 4.11, "largest_move_of_a_slab_atom_Å": 1.61, "the_last_copy_is_bonded": "O to 1 Rh", "the_last_copy's_wavenumbers_cm-1": "123 161 205 280 300 441 1020 1110 1116 1397 1421 1444 2847 2876 2934", "structure_Å": "C 4.72 8.46 4.17; O 5.06 8.71 2.83; C 8.79 0.63 1.85; O 8.06 0.07 0.77; C 4.32 3.27 2.86; O 4.30 3.15 1.45; C 7.23 3.34 1.30; O 6.88 2.46 0.24; C -0.43 2.71 3.62; O -0.42 3.03 2.25; C 1.86 8.40 2.73; O 2.25 9.23 1.66; C 8.78 5.38 3.13; O 9.63 5.87 2.10; C 2.01 1.52 2.42; O 1.74 1.81 1.05; C 8.08 8.28 3.16; O 7.75 7.87 1.85; C 5.43 6.10 2.04; O 5.64 6.78 0.81; C -0.44 9.25 1.31; O -0.18 8.12 0.51; C 1.38 5.45 4.19; O 1.62 4.61 3.09; C 2.82 6.17 1.17; O 1.57 6.15 0.54; C 6.38 1.13 4.01; O 6.00 1.08 2.67"}}, {"copies": 15, "per_nm²": 14.1, "mean_of_all_copies_eV": {"rev-vdW-DF2": 1.8, "r²SCAN+rVV10": 1.76, "optB88-vdW": 1.66, "RPBE": 2.81}, "in_rev-vdW-DF2": {"copies_by_their_bonds": {"O to 1 Rh": 6, "O to 2 Rh": 5, "O to 3 Rh": 3, "H to 1 Rh; O to 2 Rh": 1}, "bonds_to_the_slab_Å": {"H–Rh": "1.89", "O–Rh": "1.96 to 2.24"}, "to_the_nearest_other_copy_Å": "2.62 to 2.83", "mean_bader_charge_e": -0.41, "work_function_eV": 3.93, "largest_move_of_a_slab_atom_Å": 1.55, "the_last_copy_is_bonded": "O to 1 Rh", "the_last_copy's_wavenumbers_cm-1": "165 205 210 242 296 447 1024 1104 1112 1384 1423 1444 2843 2875 2941", "structure_Å": "C 0.55 9.88 1.90; O 1.31 10.22 0.75; C 8.80 3.24 2.02; O 9.55 3.43 0.81; C -0.04 5.39 3.51; O -0.29 5.66 2.14; C -1.07 8.23 3.59; O -1.58 8.19 2.29; C 7.29 1.24 4.19; O 6.91 1.24 2.86; C 6.41 8.69 3.34; O 5.93 8.64 2.01; C 3.27 8.60 3.92; O 3.17 9.15 2.64; C 7.28 5.46 3.95; O 7.21 5.94 2.65; C 1.66 7.22 1.33; O 1.95 6.18 0.42; C 4.44 6.31 1.81; O 4.77 6.19 0.42; C 5.87 3.78 1.47; O 6.18 2.80 0.48; C 3.14 4.50 3.96; O 2.41 4.47 2.77; C 9.33 0.60 1.19; O 8.14 0.79 0.48; C 4.20 1.72 3.52; O 3.93 2.12 2.19; C 0.92 1.91 3.95; O 0.93 2.02 2.56"}}], "denser_layers": "The search stopped once further copies bound over 3.5 eV more weakly than a lone one on PET-MAD. The last rows may lie past any real saturation.", "unevenness": "In rev-vdW-DF2 these counts lie above patches of a thinner and a denser layer: 12 (0.23 eV a cell). Either the copies gather into islands, or the denser layer rebuilds the face, or the cell or the search missed a lower arrangement.", "lower_structures": ["In rev-vdW-DF2, with 14 in the cell, a start in which one of the slab's atoms left its site ended 0.84 eV a cell lower, so that layer is at best metastable."], "whether_the_methods_agree_on_further_copies": {"margin_eV": 0.05, "on_each_member's_sign": {"agree": 6, "disagree": 0}, "on_each_pair's_order": {"agree": 15, "disagree": 0}}, "doubts": ["Some of these results are doubtful; see the notes after them."], "notes_on_the_results": {"doubts": ["With 11, 12, 14, 15 in the cell, atoms of the slab move by up to 1.6 Å, which the listed structures don't show. So those energies include a lifting of atoms or a rebuilding of the face, which wasn't searched for itself. They can lie several eV a cell above the lowest, so no further copy's energy is listed between such a row and the next."]}, "run_times": ["a search for a fragment's layers with the learned potential PET-MAD (152 atoms): 7,904 s on 16 vCPUs (AMD EPYC).", "anneals by molecular dynamics, and relaxations with a learned potential, and not DFT, 10 runs (77 to 147 atoms): 38 to 130 s each on one shared H100.", "relaxations with a learned potential, and not DFT, 10 runs (77 to 147 atoms): 2 to 6 s each on one shared H100.", "rev-vdW-DF2 relaxation of a slab in our DFT code, 43 runs (72 to 147 atoms): 34 to 858 s each on 16 vCPUs (AMD EPYC, Intel Xeon).", "rev-vdW-DF2 single point on a slab in our DFT code, with a search for lower electronic states, 12 runs (72 to 147 atoms): 21 to 676 s each on 16 vCPUs (AMD EPYC, Intel Xeon).", "r²SCAN+rVV10 single point on a slab in our DFT code, with a search for lower electronic states, 11 runs (72 to 147 atoms): 139 to 356 s each on 16 vCPUs (AMD EPYC).", "optB88-vdW single point on a slab in our DFT code, with a search for lower electronic states, 11 runs (72 to 147 atoms): 38 to 109 s each on 16 vCPUs (AMD EPYC).", "RPBE single point on a slab in our DFT code, with a search for lower electronic states, 11 runs (72 to 147 atoms): 29 to 101 s each on 16 vCPUs (AMD EPYC).", "rev-vdW-DF2 force constants of an adsorbate by finite differences in our DFT code, 10 runs (77 to 147 atoms): 616 to 1,177 s each on 16 vCPUs (AMD EPYC)."]}